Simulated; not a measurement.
{"title": "SiH₃* → SiH₂* + H*, at a threefold atom at the trench's edge and the dimer atom that it bears (Ga–SiH₃ and As–H) on GaAs(001)-β2(2×4)", "sort": "decomposition of an adsorbed fragment", "process": "epitaxy on GaAs from the vapour, or its doping, pretreatment or contamination", "equation": "SiH₃* → SiH₂* + H*", "surface": "GaAs(001)-β2(2×4): two As dimers on top and one in a trench. It is clean but for the reacting site. The site is a threefold atom at the trench's edge and the dimer atom that it bears (Ga and As), of which the first bears SiH₃ and the second H. In the equation, * marks a group on the surface.", "series": [{"series": "decomposition of an adsorbed fragment, as the reaction changes (crystal: GaAs; face: (001)-β2(2×4); cover of the other sites: none; site: a threefold atom at the trench's edge and the dimer atom that it bears; other atom's group: H)", "what_changes": "the reaction", "here": "SiH₃* → SiH₂* + H*, at a threefold atom at the trench's edge and the dimer atom that it bears (Ga–SiH₃ and As–H)"}], "method": {"slab": "The slab has 7 atomic layers, and was built at the bulk's r²SCAN+rVV10 lattice constants. Its lowest two layers are held, as is the underside's ending of H on three dangling bonds in four. The top's reconstruction and cover were chosen, and weren't tested against others. For this record DFT relaxed all but the 56 held atoms of the slab's 129 (Ga₄₄SiAs₅₆H₂₈), in a periodic cell of 15.97 by 15.97 Å at 90° (2.55 nm²) that is 25 Å high.", "dft": "Plane-wave PAW DFT in our DFT code, with a cutoff of 510 eV (around which the plane waves fade out), the single k-point (0.25, 0.25), Gaussian smearing of 0.02 eV and a dipole correction. Structures were converged on r²SCAN+rVV10's own forces, to 0.03 eV/Å unless a doubt says otherwise, by our optimiser, in which a learned potential only chooses the next point. Each energy is then a single point with a search for lower electronic states, magnetic ones included. The values in HSE06-D3(BJ), rev-vdW-DF2, RPBE and ωB97M-V are such single points on r²SCAN+rVV10's structures, and not those methods' own minima or saddles. RPBE has no dispersion term, so can put a state that dispersion binds, as it does a large adsorbed molecule, far too high.", "search": "Paths were searched with the potential PET-MAD (PET-MAD-S 1.6, learned from r²SCAN without spin), with D3(BJ) added. From 6 choices of reacting atoms it relaxed 110 poses with the bonds half made, tried to climb from 17 of them to saddles, and drove the bonds from 10 other starts, and found 19 paths, repeats included. The choices were of these sorts: the group's H moves to a surface As atom that is three or more bonds from its site, and its Si atom bonds to a surface Ga atom that is two bonds from its site; the group's H moves to a surface Ga atom that is two bonds from its site, and its Si atom bonds to a surface Ga atom that is two bonds from its site. 4 of the lowest paths were then tried in DFT. The record gives one that runs downhill from the gas if there is one, and otherwise the lowest, preferring those without side reactions. Each saddle has a negative curvature in DFT, and was followed down on both sides. A lower path, or another reaction altogether, may exist.", "zero_point_terms": "They are harmonic, from the vibrations of 13 atoms at and around the reacting bonds, with all the others held. Each is for r²SCAN+rVV10's own states, and needn't suit a method whose value is between others.", "warnings": "The optimiser's points go through the program's interface for dynamics, which can warn of a trajectory's energy whenever the search jumps to an unrelated structure. A real change of electronic state at a given structure shows against its single point, and is then listed as a doubt."}, "known_errors": ["This sort of step missed our check against measurements. Against a barrier that we estimated from the measured lifetime of SiH₃ on Si(001) and an assumed prefactor, with zero-point terms added and the lowest of our mechanisms, r²SCAN+rVV10 was 0.34 eV too low (36% of its size). On the same structures the error was 0.34 eV (37%) in HSE06-D3(BJ), 0.53 eV (56%) in rev-vdW-DF2, 0.40 eV (43%) in RPBE.", "In 94 random steps of this kind, a second search with two to four times the tries found a path more than 0.1 eV lower, or one with no barrier, in 6, where barriers averaged 1.0 eV. Six slower ones hadn't ended, and neither search can find a mechanism that wasn't among its routes.", "On our structures, mostly of non-metals, VASP's single points repeated 133 of r²SCAN+rVV10's barriers to 0.008 eV on average (1% of their mean size), and 159 reaction energies to 0.012 eV (1%). A finer k-mesh moved such values by under 0.01 eV on average (under 1%), and by 0.17 eV at most.", "Energies are electronic ones, extrapolated to no smearing, with no zero-point, thermal or entropy terms and no spin–orbit coupling. They hold for this slab and coverage, and the slab's size wasn't varied for this case."], "reacting_bonds": {"site_and_mechanism": "the group's H moves to a surface As atom that is three or more bonds from its site, and its Si atom bonds to a surface Ga atom that is two bonds from its site", "bonds_to_form": ["H127–As32", "Si126–Ga17"], "bonds_to_break": ["Si126–H127"]}, "outcome": "One saddle was found on the path.", "values": [{"quantity": "barrier", "definition": "The energy of the saddle less that of the surface before the step.", "eV": {"r²SCAN+rVV10": 1.73, "HSE06-D3(BJ)": 1.79, "rev-vdW-DF2": 1.63, "RPBE": 1.72, "ωB97M-V": 2.25}, "agreement": "The slab's 4 methods with dispersion span 0.62 eV, or 36% of r²SCAN+rVV10's value.", "zero_point_term_to_add_eV": {"r²SCAN+rVV10": -0.1}}, {"quantity": "reverse barrier", "definition": "The energy of the saddle less that of the path's end.", "eV": {"r²SCAN+rVV10": 0.83, "HSE06-D3(BJ)": 0.92, "rev-vdW-DF2": 0.68, "RPBE": 0.71, "ωB97M-V": 1.27}, "agreement": "The slab's 4 methods with dispersion span 0.59 eV, or 71% of r²SCAN+rVV10's value.", "zero_point_term_to_add_eV": {"r²SCAN+rVV10": -0.11}}, {"quantity": "reaction energy", "definition": "The energy of the path's end less that of the surface before the step. It's negative where the step releases energy. The product is the minimum in which this path ends, and may not be the lowest.", "eV": {"r²SCAN+rVV10": 0.9, "HSE06-D3(BJ)": 0.87, "rev-vdW-DF2": 0.95, "RPBE": 1.0, "ωB97M-V": 0.98}, "agreement": "The slab's 4 methods with dispersion agree on the sign, and span 0.11 eV, or 12% of r²SCAN+rVV10's value. RPBE, without dispersion, has the same sign as r²SCAN+rVV10.", "zero_point_term_to_add_eV": {"r²SCAN+rVV10": 0.0}}], "rate_constants": {"about": "log₁₀ of rates in s⁻¹ over one saddle at one site, by harmonic transition-state theory. Each takes its method's energies, and r²SCAN+rVV10's quantum vibrations of the atoms that the zero-point terms cover, with those under 50 cm⁻¹ raised to that. The spread is that of the methods with dispersion. It isn't the whole error, since tunnelling, other paths, anharmonic motion and the other atoms' entropy are left out. None is given where a barrier is too low for the theory, or from a molecule that the method binds by under 3kT. They haven't been checked against measurements, and aren't rates of growth or etching.", "tables": [{"of": "From the surface before the step over the saddle.", "rates": [{"celsius": 400, "log10_per_second": {"r²SCAN+rVV10": -0.1, "HSE06-D3(BJ)": -0.6, "rev-vdW-DF2": 0.6, "RPBE": 0.0, "ωB97M-V": -4.0}, "spread_in_decades": 4.6}, {"celsius": 550, "log10_per_second": {"r²SCAN+rVV10": 2.1, "HSE06-D3(BJ)": 1.7, "rev-vdW-DF2": 2.7, "RPBE": 2.2, "ωB97M-V": -1.0}, "spread_in_decades": 3.7}, {"celsius": 700, "log10_per_second": {"r²SCAN+rVV10": 3.7, "HSE06-D3(BJ)": 3.4, "rev-vdW-DF2": 4.2, "RPBE": 3.8, "ωB97M-V": 1.0}, "spread_in_decades": 3.2}]}, {"of": "Backwards from the path's end over the saddle.", "rates": [{"celsius": 400, "log10_per_second": {"r²SCAN+rVV10": 7.7, "HSE06-D3(BJ)": 7.0, "rev-vdW-DF2": 8.8, "RPBE": 8.5, "ωB97M-V": 4.4}, "spread_in_decades": 4.4}, {"celsius": 550, "log10_per_second": {"r²SCAN+rVV10": 8.7, "HSE06-D3(BJ)": 8.1, "rev-vdW-DF2": 9.6, "RPBE": 9.4, "ωB97M-V": 6.0}, "spread_in_decades": 3.6}, {"celsius": 700, "log10_per_second": {"r²SCAN+rVV10": 9.4, "HSE06-D3(BJ)": 9.0, "rev-vdW-DF2": 10.2, "RPBE": 10.0, "ωB97M-V": 7.2}, "spread_in_decades": 3.0}]}]}, "notes": ["A separate search over sites and conformers found no product of this equation alone that lies more than 0.05 eV below this path's."], "states": {"about": "All of these are r²SCAN+rVV10's, unless a key names another method. An atom's number is its place in the cell, and a bonded neighbour is any atom within about 1.3 times the sum of the covalent radii, which at a saddle can be a mere contact. Energies count from the surface before the step, with any arriving gas far away. An imaginary wavenumber is from DFT's curvature along a direction that the optimiser's model gave, so its size is a lower limit. Stiff vibrations are the harmonic ones above 1300 cm⁻¹, of the atoms around the reacting bonds alone. Bader's charges are left out where their basins were doubtful, and on a slab with covalent bonds between like atoms, where their signs can mislead. Löwdin's are on another scale, and are too positive by the electrons that their orbitals miss, as their mean shows. A slab's gap and edges are those of the whole thin slab at its k-points, surface states and underside included, so they aren't the material's own. Those points omit Γ, so they can overstate even the slab's gap, and serve only to compare states. The dipole is the whole cell's, and is positive where its positive end is on top.", "in_order": [{"state": "the surface before the step", "is": "a minimum", "energy_eV": 0.0, "lengths_Å": {"H127–As32": 3.4, "Si126–Ga17": 4.87, "Si126–H127": 1.49}, "stiff_vibrations_per_cm": [2187, 2198, 2205], "bonded_neighbours_Å": {"Ga17": "As6 2.40, As31 2.40, As35 2.44", "As32": "Ga48 2.46, Ga45 2.46, As36 2.54", "Si126": "H127 1.49, H129 1.49, H128 1.49, Ga14 2.39", "H127": "Si126 1.49"}, "loewdin_charges_e": {"Ga17": 0.23, "As32": -0.08, "Si126": 0.36, "H127": -0.07, "mean of all atoms": 0.03}, "gap_eV": {"r²SCAN+rVV10": 1.56, "HSE06-D3(BJ)": 2.0}, "band_edges_from_the_vacuum_eV": {"r²SCAN+rVV10": {"highest_filled": -5.22, "lowest_empty": -3.66}, "HSE06-D3(BJ)": {"highest_filled": -5.44, "lowest_empty": -3.44}}, "dipole_e_Å": -0.66}, {"state": "the path's start", "is": "a minimum", "energy_eV": 0.0, "lengths_Å": {"H127–As32": 3.45, "Si126–Ga17": 4.82, "Si126–H127": 1.49}}, {"state": "the saddle", "is": "a saddle", "energy_eV": 1.73, "lengths_Å": {"H127–As32": 1.71, "Si126–Ga17": 2.88, "Si126–H127": 1.93}, "angles_deg": {"Si126–H127–As32": 158, "H127–Si126–Ga17": 78}, "imaginary_wavenumber_per_cm": 628, "stiff_vibrations_per_cm": [2121, 2128], "bonded_neighbours_Å": {"Ga17": "As31 2.41, As6 2.47, As35 2.55, Si126 2.88", "As32": "H127 1.71, Ga48 2.47, Ga45 2.56, As36 2.50", "Si126": "H129 1.50, H128 1.50, Ga14 2.44, Ga17 2.88", "H127": "As32 1.71"}, "loewdin_charges_e": {"Ga17": 0.11, "As32": 0.05, "Si126": 0.16, "H127": 0.03, "mean of all atoms": 0.03}, "gap_eV": {"r²SCAN+rVV10": 1.4, "HSE06-D3(BJ)": 1.83}, "dipole_e_Å": -0.8}, {"state": "the path's end", "is": "a minimum", "energy_eV": 0.9, "lengths_Å": {"H127–As32": 1.51, "Si126–Ga17": 2.49, "Si126–H127": 3.24}, "stiff_vibrations_per_cm": [2162, 2185, 2208], "bonded_neighbours_Å": {"Ga17": "As31 2.46, As6 2.48, As35 2.61, Si126 2.49", "As32": "H127 1.51, Ga45 2.48, Ga48 2.50, As36 2.49", "Si126": "H129 1.49, H128 1.49, Ga14 2.46, Ga17 2.49", "H127": "As32 1.51"}, "loewdin_charges_e": {"Ga17": 0.02, "As32": 0.16, "Si126": 0.23, "H127": 0.04, "mean of all atoms": 0.03}, "gap_eV": {"r²SCAN+rVV10": 1.61, "HSE06-D3(BJ)": 2.04}, "dipole_e_Å": -0.82}]}, "structures": {"about": "Positions in Å of the reacting groups and the atoms that hold them, with the vacuum along +z. The slab is periodic in its plane, so two bonded atoms may be printed a cell apart. The minima and saddles are r²SCAN+rVV10's.", "the path's start": "As6 8.04 9.28 15.59; Ga14 10.20 6.13 14.10; Ga17 9.52 9.84 13.78; As31 10.14 7.95 12.44; As32 14.07 8.73 12.82; As35 10.09 11.98 12.77; As36 14.03 11.27 12.81; Ga45 15.77 8.09 11.16; Ga48 12.30 8.07 11.24; Si126 12.11 6.18 15.52; H127 13.35 5.96 14.74; H128 12.20 7.49 16.22; H129 12.01 5.10 16.55", "the saddle": "As6 8.14 9.25 15.59; Ga14 10.26 6.26 14.07; Ga17 10.00 9.61 14.00; As31 10.01 7.92 12.28; As32 13.94 8.85 12.65; As35 10.14 11.88 12.84; As36 14.00 11.35 12.80; Ga45 15.88 8.05 11.18; Ga48 12.14 8.08 11.14; Si126 11.78 7.75 15.28; H127 12.96 8.65 14.04; H128 11.24 8.00 16.65; H129 13.11 7.12 15.55", "the path's end": "As6 7.95 9.29 15.62; Ga14 10.19 6.31 14.15; Ga17 9.98 9.60 14.24; As31 9.93 8.00 12.38; As32 14.02 8.84 12.41; As35 10.12 11.85 12.92; As36 14.04 11.30 12.81; Ga45 15.95 8.07 11.06; Ga48 12.00 8.03 11.18; Si126 11.42 7.98 15.46; H127 14.19 8.34 13.82; H128 11.12 7.89 16.92; H129 12.90 7.97 15.33"}, "run_times": ["relaxations with the learned potential PET-MAD and D3(BJ) (129 atoms): 37 s on 8 vCPUs (AMD EPYC).", "search for the step's paths with the learned potential PET-MAD and D3(BJ) (129 atoms): 3,770 s on 16 vCPUs (AMD EPYC).", "r²SCAN+rVV10 relaxation in our DFT code, with the learned potential PET-MAD choosing the steps, 2 runs (129 atoms): 71 to 95 s each on 16 vCPUs (AMD EPYC).", "r²SCAN+rVV10 single point in our DFT code, with a search for lower electronic states, 5 runs (129 atoms): 216 to 487 s each on 16 vCPUs (AMD EPYC, Intel Xeon, Intel Xeon 6975P-C).", "r²SCAN+rVV10 search for saddles and their ends in our DFT code, with the learned potential PET-MAD choosing the steps (129 atoms): 2,238 s on 16 vCPUs (AMD EPYC).", "rev-vdW-DF2 single point in our DFT code, with a search for lower electronic states (129 atoms): 140 s on 16 vCPUs (AMD EPYC).", "RPBE single point in our DFT code, with a search for lower electronic states (129 atoms): 146 s on 16 vCPUs (AMD EPYC).", "HSE06-D3(BJ) single point in our DFT code, with a search for lower electronic states (129 atoms): 50 s on one H100.", "ωB97M-V single point in our DFT code, with a search for lower electronic states (129 atoms): 119 s on one H100.", "rev-vdW-DF2 single points on 2 structures in our DFT code, with a search for lower electronic states (129 atoms): 435 s on 16 vCPUs (Intel Xeon 6975P-C).", "RPBE single points on 2 structures in our DFT code, with a search for lower electronic states (129 atoms): 398 s on 16 vCPUs (Intel Xeon 6975P-C).", "HSE06-D3(BJ) single points on 2 structures in our DFT code, with a search for lower electronic states (129 atoms): 85 s on one H100.", "ωB97M-V single points on 2 structures in our DFT code, with a search for lower electronic states (129 atoms): 219 s on one H100.", "r²SCAN+rVV10 force constants by finite differences in our DFT code, 3 runs (129 atoms): 1,709 to 3,104 s each on 16 vCPUs (AMD EPYC, Intel Xeon).", "search for the lowest product with the learned potential PET-MAD and D3(BJ) (129 atoms): 364 s on 16 vCPUs (AMD EPYC)."]}